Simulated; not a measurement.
{"formula": "Zr2Ti4Zn3N3", "space_group": "C2/c", "property": "relaxed structure and formation energy", "method": {"name": "r²SCAN", "program": "dft", "known_error": "On compounds other than oxides and halides in our tests, it missed measured formation enthalpies by 0.06 eV per atom and volumes by 1.6% on average. Its competing phases and elements may have used any of our builds. Put on one zero, their energies agreed within 0.13 meV per atom in nine of ten, but about one magnetic run in fifty ended in another state."}, "notes": ["A learned potential took the relaxation's first steps, and DFT finished it. No distortion of lower symmetry was looked for, except any that an order of spins or orbitals brings, so the crystal may be unstable against one.", "The hull is built from a list of measured and predicted phases of these elements, in the same method. Most of those were relaxed by a learned potential and then loosely by DFT, which in a few left the potential's cell as it was.", "In our tests the cohesive energies of 22 transition metals missed by 0.4 eV per atom on average, and a compound carries its elements' errors in proportion.", "The states at the Fermi level are averaged over about 0.1 eV.", "A label such as Ti1 counts that element's sites, in the structure's order.", "Our list of phases has no other structure of this formula, so none was compared."], "caution": "Some of these results are doubtful; see the notes after them.", "structure": {"cell": {"a": 9.171, "b": 5.29, "c": 13.723, "beta": 102.97}, "sites": [["Zr", "8f", 0.044, 0.0817, 0.8876], ["Ti", "8f", 0.1094, 0.4097, 0.0792], ["Ti", "8f", 0.2269, 0.4196, 0.4209], ["Zn", "4e", 0, 0.4357, 0.25], ["Zn", "8f", 0.2402, 0.1559, 0.2507], ["N", "4c", 0.25, 0.25, 0], ["N", "8f", 0.0835, 0.2506, 0.5001]], "relaxed_in": "r²SCAN", "before_relaxation": {"source": "a calculated one from the Open Quantum Materials Database", "space_group": "C2/c", "cell": {"a": 9.218, "b": 5.316, "c": 13.785, "beta": 103}, "sites": [["Zr", "8f", 0.0448, 0.0818, 0.8894], ["Ti", "8f", 0.1095, 0.4104, 0.0794], ["Ti", "8f", 0.2265, 0.4191, 0.4205], ["Zn", "4e", 0, 0.4366, 0.25], ["Zn", "8f", 0.2394, 0.1551, 0.2505], ["N", "4c", 0.25, 0.25, 0], ["N", "8f", 0.0834, 0.2501, 0.5]]}}, "values": {"formation_energy_eV_per_atom": -1.2, "energy_above_hull_meV_per_atom": 0, "cohesive_energy_eV_per_atom": 5.28, "band_gap_eV": 0.0, "states_at_fermi_level_per_eV_per_atom": 0.45, "unenhanced_sommerfeld_coefficient_mJ_per_K2_per_mol_of_atoms": 1.07, "density_g_per_cm3": 6.27, "volume_Å3_per_atom": 13.52, "magnetic_order": "ferromagnetic", "kind_of_order_is_decided_in_this_method": false, "net_moment_μB_per_formula_unit": 0.81, "dimensions_of_bonding": 3, "is_polar": false, "nearest_neighbours_Å": {"Ti–N": 2.04, "Zr–N": 2.31, "Zn–Zn": 2.65}, "neighbours": {"Zr": "3 N (2 at 2.31 and 1 at 2.33 Å), 8 Ti at 3.04 to 3.12 Å, 6 Zn at 3.12 to 3.34 Å and 2 Zr at 3.47 and 3.68 Å", "Ti1 and Ti2": "3 N at 2.04 to 2.09 Å, 3 Zn at 2.74 to 2.77 Å, 5 Ti at 2.78 to 3.09 Å and 4 Zr at 3.04 to 3.12 Å", "Zn1 and Zn2": "4 Zn at 2.65 Å, 4 Ti at 2.74 to 2.77 Å and 4 Zr at 3.12 to 3.34 Å", "N1 and N2": "4 Ti at 2.04 to 2.09 Å and 2 Zr at 2.31 to 2.33 Å [NTi₄Zr₂ octahedron, angles 84 to 97°]"}, "lowest_mixture_of_other_formulas": [{"formula": "Ti6N5", "space_group": "C2/m", "share_of_atoms": 0.306, "formation_energy_eV_per_atom": -1.854, "structure_is_from": "Alexandria"}, {"formula": "Ti2N", "space_group": "P4_2/mnm", "share_of_atoms": 0.25, "formation_energy_eV_per_atom": -1.458, "structure_is_from": "the Materials Project"}, {"formula": "ZrZn2", "space_group": "Fd-3m", "share_of_atoms": 0.25, "formation_energy_eV_per_atom": -0.374, "structure_is_from": "the Materials Project"}, {"formula": "Zr3Zn3N", "space_group": "Fd-3m", "share_of_atoms": 0.194, "formation_energy_eV_per_atom": -0.849, "structure_is_from": "the Materials Project"}], "energy_above_that_mixture_meV_per_atom": -11}, "notes_on_the_results": {"notes": ["Through its 3 N, Zr shares edges with 1 Zr and 2 Ti, and corners with 1 Zr (Zr–N–Zr 180°) and 8 Ti. Through its 3 N, each Ti shares edges with 1 Zr and 2 Ti, and corners with 4 Zr and 5 Ti (Ti–N–Ti 94 to 180°). That count leaves out Zn.", "The formation energy is relative to ω-Zr (lower in r²SCAN than its usual form), ω-Ti (lower in r²SCAN than its usual form), hcp Zn and N₂ molecules.", "The magnetic order is undecided, since a rougher run with opposed spins, which are slight within the atomic spheres, ended near or below parallel spins and wasn't followed up. DFT often gives a metal weak moments that the real one lacks, so this one's may not be real."]}, "run_times": {"relaxation_and_ground_state": ["The learned potential PET-MAD, first guess at the structure, which DFT may not use (24 atoms): 13 s on 4 vCPUs (AMD EPYC).", "r²SCAN single point, 12 runs: from 9 s (24 atoms, 120 k-points, light settings) to 78 s (48 atoms, 60 k-points, spin-polarised, light settings) on 16 vCPUs (AMD EPYC), summing to 6.6 min.", "r²SCAN relaxation, 2 runs (24 atoms, 120 k-points, 5 steps): 23 s and 55 s (spin-polarised) on 16 vCPUs (AMD EPYC).", "r²SCAN single point with band energies (24 atoms, 288 k-points, bands at 215 k-points, spin-polarised): 97 s on 16 vCPUs (AMD EPYC).", "Together these used 2.6 vCPU-hours."]}}